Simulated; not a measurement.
{"series": "the band offsets of amorphous Al₂O₃ on amorphous InGaZnO₄ and of stacks made from the same glass, by the channel's share of In among In and Ga", "what_changes": "the channel's share of In among In and Ga, and with it the glass's own bonds and built-in field, as it rearranged when its cations were replaced. So a change between members is partly an accident of this small cell, and needn't have the sign of the mean over a film", "about": "These values are gathered from the members' own records, and the series may have further members that aren't given here. A pair of members is compared in the methods that have both. The methods disagree on it if two put it in opposite orders, each by more than any stated margin, and it's otherwise too close to tell if one is within that margin. Signs are counted likewise. A percentage is null where the mean size is within the margin. Agreement between methods doesn't show that they're right.", "quantities": [{"quantity": "the barrier for holes at interface 1, in eV", "methods_and_checks": ["Plane-wave PAW DFT, with waves that fade out about a cutoff of 510 eV and end at 561, the one k-point (¼, ¼, ¼) and 0.01 eV of Gaussian smearing. The meta-GGA r²SCAN and the screened hybrid HSE06 each relaxed all the atoms, at a fixed lattice. A layer's band edges are calculated apart, in the same functional on a k-mesh, and lined up by the potential at its inner atoms. They are the bulk material's, and lack a thin layer's confinement, though a monolayer's are those of the lone sheet. A crystal's have r²SCAN's shift from spin–orbit coupling, which nothing else has, and a glass's lie in the tails of its bands. Against 36 measured valence offsets at insulators, HSE06 was 0.73 eV off on average (36% of their size), mostly too low. That missed our marks, but beat predicting no change between like cases. Against 21 measured barriers for electrons, counted from either edge of the channel, HSE06 was 0.62 eV off on average (19% of their size). That missed our marks, but beat predicting no change between like cases. Laboratories differ by over 1 eV on several of these pairs, and many samples have an interlayer that these stacks lack."], "members": [{"member": "25% (from amorphous InGa₃Zn₂O₈ into amorphous Al₂O₃)", "HSE06": -0.26, "HISS": -0.2, "TASK": -0.15, "r²SCAN": -0.19}, {"member": "50% (from amorphous InGaZnO₄ into amorphous Al₂O₃)", "note": "This stack's HSE06 barrier for holes from amorphous InGaZnO₄ into amorphous Al₂O₃, as a mean over its interfaces, is 1.21 eV (127%) under one laboratory's measurement, and has the opposite sign, so which side's band edge is the higher is probably wrong here.", "HSE06": -0.39, "HISS": -0.32, "TASK": -0.29, "r²SCAN": -0.36}, {"member": "75% (from amorphous In₃GaZn₂O₈ into amorphous Al₂O₃)", "HSE06": -0.17, "HISS": -0.09, "TASK": -0.06, "r²SCAN": -0.16}], "agreement": {"margin": 0.05, "HISS against HSE06": {"on_each_member's_sign": {"agree": 3, "disagree": 0}, "on_each_pair's_order": {"agree": 3, "disagree": 0}, "mean_difference": 0.07, "mean_absolute_difference_as_percent_of_the_mean_size": 25.6, "mean_absolute_difference_in_changes_between_members_as_percent_of_their_mean_size": 9.1}, "TASK against HSE06": {"on_each_member's_sign": {"agree": 3, "disagree": 0}, "on_each_pair's_order": {"agree": 3, "disagree": 0}, "mean_difference": 0.107, "mean_absolute_difference_as_percent_of_the_mean_size": 39.0, "mean_absolute_difference_in_changes_between_members_as_percent_of_their_mean_size": 4.5}, "r²SCAN against HSE06": {"on_each_member's_sign": {"agree": 3, "disagree": 0}, "on_each_pair's_order": {"agree": 2, "disagree": 0, "too_close_to_tell": 1}, "mean_difference": 0.0367, "mean_absolute_difference_as_percent_of_the_mean_size": 13.4, "mean_absolute_difference_in_changes_between_members_as_percent_of_their_mean_size": 27.3}}}, {"quantity": "the barrier for electrons at interface 1, in eV", "methods_and_checks": ["Plane-wave PAW DFT, with waves that fade out about a cutoff of 510 eV and end at 561, the one k-point (¼, ¼, ¼) and 0.01 eV of Gaussian smearing. The meta-GGA r²SCAN and the screened hybrid HSE06 each relaxed all the atoms, at a fixed lattice. A layer's band edges are calculated apart, in the same functional on a k-mesh, and lined up by the potential at its inner atoms. They are the bulk material's, and lack a thin layer's confinement, though a monolayer's are those of the lone sheet. A crystal's have r²SCAN's shift from spin–orbit coupling, which nothing else has, and a glass's lie in the tails of its bands. Against 36 measured valence offsets at insulators, HSE06 was 0.73 eV off on average (36% of their size), mostly too low. That missed our marks, but beat predicting no change between like cases. Against 21 measured barriers for electrons, counted from either edge of the channel, HSE06 was 0.62 eV off on average (19% of their size). That missed our marks, but beat predicting no change between like cases. Laboratories differ by over 1 eV on several of these pairs, and many samples have an interlayer that these stacks lack."], "members": [{"member": "25% (from amorphous InGa₃Zn₂O₈ into amorphous Al₂O₃)", "HSE06": 2.84, "HISS": 2.9, "TASK": 3.56, "r²SCAN": 2.86}, {"member": "50% (from amorphous InGaZnO₄ into amorphous Al₂O₃)", "HSE06": 3.2, "HISS": 3.28, "TASK": 3.94, "r²SCAN": 3.22}, {"member": "75% (from amorphous In₃GaZn₂O₈ into amorphous Al₂O₃)", "HSE06": 3.35, "HISS": 3.41, "TASK": 4.1, "r²SCAN": 3.35}], "agreement": {"margin": 0.05, "HISS against HSE06": {"on_each_member's_sign": {"agree": 3, "disagree": 0}, "on_each_pair's_order": {"agree": 3, "disagree": 0}, "mean_difference": 0.0667, "mean_absolute_difference_as_percent_of_the_mean_size": 2.1, "mean_absolute_difference_in_changes_between_members_as_percent_of_their_mean_size": 3.9}, "TASK against HSE06": {"on_each_member's_sign": {"agree": 3, "disagree": 0}, "on_each_pair's_order": {"agree": 3, "disagree": 0}, "mean_difference": 0.737, "mean_absolute_difference_as_percent_of_the_mean_size": 23.5, "mean_absolute_difference_in_changes_between_members_as_percent_of_their_mean_size": 5.9}, "r²SCAN against HSE06": {"on_each_member's_sign": {"agree": 3, "disagree": 0}, "on_each_pair's_order": {"agree": 3, "disagree": 0}, "mean_difference": 0.0133, "mean_absolute_difference_as_percent_of_the_mean_size": 0.4, "mean_absolute_difference_in_changes_between_members_as_percent_of_their_mean_size": 3.9}}}, {"quantity": "the barrier for holes at interface 2, in eV", "methods_and_checks": ["Plane-wave PAW DFT, with waves that fade out about a cutoff of 510 eV and end at 561, the one k-point (¼, ¼, ¼) and 0.01 eV of Gaussian smearing. The meta-GGA r²SCAN and the screened hybrid HSE06 each relaxed all the atoms, at a fixed lattice. A layer's band edges are calculated apart, in the same functional on a k-mesh, and lined up by the potential at its inner atoms. They are the bulk material's, and lack a thin layer's confinement, though a monolayer's are those of the lone sheet. A crystal's have r²SCAN's shift from spin–orbit coupling, which nothing else has, and a glass's lie in the tails of its bands. Against 36 measured valence offsets at insulators, HSE06 was 0.73 eV off on average (36% of their size), mostly too low. That missed our marks, but beat predicting no change between like cases. Against 21 measured barriers for electrons, counted from either edge of the channel, HSE06 was 0.62 eV off on average (19% of their size). That missed our marks, but beat predicting no change between like cases. Laboratories differ by over 1 eV on several of these pairs, and many samples have an interlayer that these stacks lack."], "members": [{"member": "25% (from amorphous InGa₃Zn₂O₈ into amorphous Al₂O₃)", "HSE06": -0.37, "HISS": -0.34, "TASK": -0.27, "r²SCAN": -0.34}, {"member": "50% (from amorphous InGaZnO₄ into amorphous Al₂O₃)", "note": "This stack's HSE06 barrier for holes from amorphous InGaZnO₄ into amorphous Al₂O₃, as a mean over its interfaces, is 1.21 eV (127%) under one laboratory's measurement, and has the opposite sign, so which side's band edge is the higher is probably wrong here.", "HSE06": -0.13, "HISS": -0.06, "TASK": -0.03, "r²SCAN": -0.1}, {"member": "75% (from amorphous In₃GaZn₂O₈ into amorphous Al₂O₃)", "HSE06": 0.51, "HISS": 0.61, "TASK": 0.64, "r²SCAN": 0.52}], "agreement": {"margin": 0.05, "HISS against HSE06": {"on_each_member's_sign": {"agree": 3, "disagree": 0}, "on_each_pair's_order": {"agree": 3, "disagree": 0}, "mean_difference": 0.0667, "mean_absolute_difference_as_percent_of_the_mean_size": 19.8, "mean_absolute_difference_in_changes_between_members_as_percent_of_their_mean_size": 8.0}, "TASK against HSE06": {"on_each_member's_sign": {"agree": 2, "disagree": 0, "too_close_to_tell": 1}, "on_each_pair's_order": {"agree": 3, "disagree": 0}, "mean_difference": 0.11, "mean_absolute_difference_as_percent_of_the_mean_size": 32.7, "mean_absolute_difference_in_changes_between_members_as_percent_of_their_mean_size": 3.4}, "r²SCAN against HSE06": {"on_each_member's_sign": {"agree": 3, "disagree": 0}, "on_each_pair's_order": {"agree": 3, "disagree": 0}, "mean_difference": 0.0233, "mean_absolute_difference_as_percent_of_the_mean_size": 6.9, "mean_absolute_difference_in_changes_between_members_as_percent_of_their_mean_size": 2.3}}}, {"quantity": "the barrier for electrons at interface 2, in eV", "methods_and_checks": ["Plane-wave PAW DFT, with waves that fade out about a cutoff of 510 eV and end at 561, the one k-point (¼, ¼, ¼) and 0.01 eV of Gaussian smearing. The meta-GGA r²SCAN and the screened hybrid HSE06 each relaxed all the atoms, at a fixed lattice. A layer's band edges are calculated apart, in the same functional on a k-mesh, and lined up by the potential at its inner atoms. They are the bulk material's, and lack a thin layer's confinement, though a monolayer's are those of the lone sheet. A crystal's have r²SCAN's shift from spin–orbit coupling, which nothing else has, and a glass's lie in the tails of its bands. Against 36 measured valence offsets at insulators, HSE06 was 0.73 eV off on average (36% of their size), mostly too low. That missed our marks, but beat predicting no change between like cases. Against 21 measured barriers for electrons, counted from either edge of the channel, HSE06 was 0.62 eV off on average (19% of their size). That missed our marks, but beat predicting no change between like cases. Laboratories differ by over 1 eV on several of these pairs, and many samples have an interlayer that these stacks lack."], "members": [{"member": "25% (from amorphous InGa₃Zn₂O₈ into amorphous Al₂O₃)", "HSE06": 2.95, "HISS": 3.03, "TASK": 3.67, "r²SCAN": 3.0}, {"member": "50% (from amorphous InGaZnO₄ into amorphous Al₂O₃)", "HSE06": 2.95, "HISS": 3.02, "TASK": 3.68, "r²SCAN": 2.96}, {"member": "75% (from amorphous In₃GaZn₂O₈ into amorphous Al₂O₃)", "HSE06": 2.66, "HISS": 2.71, "TASK": 3.41, "r²SCAN": 2.67}], "agreement": {"margin": 0.05, "HISS against HSE06": {"on_each_member's_sign": {"agree": 3, "disagree": 0}, "on_each_pair's_order": {"agree": 2, "disagree": 0, "too_close_to_tell": 1}, "mean_difference": 0.0667, "mean_absolute_difference_as_percent_of_the_mean_size": 2.3, "mean_absolute_difference_in_changes_between_members_as_percent_of_their_mean_size": 10.3}, "TASK against HSE06": {"on_each_member's_sign": {"agree": 3, "disagree": 0}, "on_each_pair's_order": {"agree": 2, "disagree": 0, "too_close_to_tell": 1}, "mean_difference": 0.733, "mean_absolute_difference_as_percent_of_the_mean_size": 25.7, "mean_absolute_difference_in_changes_between_members_as_percent_of_their_mean_size": 10.3}, "r²SCAN against HSE06": {"on_each_member's_sign": {"agree": 3, "disagree": 0}, "on_each_pair's_order": {"agree": 2, "disagree": 0, "too_close_to_tell": 1}, "mean_difference": 0.0233, "mean_absolute_difference_as_percent_of_the_mean_size": 0.8, "mean_absolute_difference_in_changes_between_members_as_percent_of_their_mean_size": 13.8}}}]}